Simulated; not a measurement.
{"formula": "Fe2Cl13", "space_group": "P-1", "property": "orbital make-up of the electronic states", "method": {"name": "r²SCAN+U+rVV10 (U = 2.5 eV on Fe), with Löwdin's projections of the states", "program": "our DFT code", "known_error": "In our tests on eleven compounds of Cr to Ni, VASP's U, which acts on other orbitals than our DFT code's, gave the d states 1 to 9 points more of the valence edge, in one made the lowest empty state another band's, and moved the d states' centre up by up to 0.4 eV and the anion's p down by up to 0.6 in the five where those were compared, while another choice of orbitals often changes a share by 10 to 60% of itself."}, "notes": ["Our DFT code projects the states on free atoms' orbitals, made orthogonal by Löwdin's method, and our own script averages over energy, so counts and shares are approximate.", "A shell's centre is the mean energy of the middle 80% of its filled states, over all its element's atoms, and its marks are the means around their 10% and 90% points. Its count includes its share of the bonds, so a formally empty shell has one too.", "Energies are from the valence-band top, and states are counted down to −12 eV, or −17 for Cl 3p. A shell may have gaps between its marks, so its centre is a mean and needn't be a level. Weight in a distant band can pull a mark far out, and the centre too.", "The U lowers the filled states of the shell that it acts on and raises the empty ones, so these figures depend on its size.", "The shares of the highest filled and the lowest empty state are means over any states that are degenerate with them. Those within 0.3 eV can differ, since a flatter band nearby can outweigh that state.", "The rest of the states lies in shells that aren't named, such as most elements' outer s, or in no orbital, as between the atoms. Most metals' empty p shells aren't projected on, so their neighbours' counts and shares take in part of that weight.", "The remaining notes are on the crystal's structure and ground state.", "In our tests on five chlorides and bromides, the gap in r²SCAN with a U was up to 1.5 eV too narrow.", "r²SCAN+U+rVV10 can choose the wrong magnetic order, or give one to a crystal that really has none."], "caution": "The crystal's structure or ground state is in some doubt; see the notes after the results.", "values": {"filled_shells": {"Fe 3d": {"electrons_per_atom": 5.9, "centre_eV": -5.86, "lower_mark_eV": -6.8, "upper_mark_eV": -2.0}, "Cl 3p": {"electrons_per_atom": 5.2, "centre_eV": -2.3, "lower_mark_eV": -4.9, "upper_mark_eV": -0.4}}, "shares_within_0.3_eV_of_the_valence_band_top_percent": {"Cl 3p": 99, "the rest": 1}, "shares_within_0.3_eV_of_the_conduction_band_bottom_percent": {"Cl 3p": 96, "Fe 3d": 2, "the rest": 2}, "shares_of_the_highest_filled_state_percent": {"Cl 3p": 99, "Fe 3d": 1}, "shares_of_the_lowest_empty_state_percent": {"Cl 3p": 97, "Fe 3d": 1, "the rest": 2}}, "structure": {"cell": {"a": 8.301, "b": 7.723, "c": 8.761, "alpha": 74.65, "beta": 57.41, "gamma": 61.19}, "sites": [["Fe", "2i", -0.2288, 0.2913, 0.1596], ["Cl", "1a", 0, 0, 0], ["Cl", "2i", 0.063, 0.6172, 0.7797], ["Cl", "2i", 0.0764, 0.234, 0.5575], ["Cl", "2i", 0.1742, 0.8258, 0.3342], ["Cl", "2i", 0.4882, 0.0101, 0.8903], ["Cl", "2i", 0.51, 0.2486, 0.3997], ["Cl", "2i", 0.3238, 0.4951, 0.0351]], "relaxed_in": "r²SCAN+U+rVV10 (U = 2.5 eV on Fe)", "starting_structure": "a calculated one from the Alexandria database"}, "ground_state": {"method": "r²SCAN+U+rVV10", "program": "our DFT code", "energy_above_hull_meV_per_atom": 75, "magnetic_order": "antiferromagnetic"}, "notes_on_the_results": {"notes": ["The remaining notes are on the crystal's structure and ground state.", "The crystal's relaxation moved far from the starting structure.", "The electrons with a U may settle in several states, and this is the lowest that a search found in this cell."]}, "run_times": {"this_property": ["Our DFT code, r²SCAN+U+rVV10 single point with density of states (30 atoms, 36 k-points, 252-point k-mesh for the density of states, spin-polarised): 10 min on 16 vCPUs (Intel Xeon)."]}}